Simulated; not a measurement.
{"formula": "Nb3TeI7", "space_group": "P3m1", "property": "Seebeck coefficient against doping and temperature", "of": {"carriers": "holes"}, "method": {"name": "Boltzmann equation at a constant relaxation time, on r²SCAN's bands with spin–orbit coupling and without rVV10", "program": "The DFT code and BoltzTraP2 26.3.1", "known_error": "In our tests on 18 doped crystals with gaps under 1 eV in r²SCAN, it missed 76 measured coefficients by 24 μV/K in the median, and nine in ten by under 100."}, "notes": ["BoltzTraP2 interpolated the bands from 38 k-points that symmetry leaves distinct, and misses further points near the edges by about 1 meV.", "The undoped values hang on the gap, and the coefficient above all on the assumption that electrons and holes have the same relaxation time. At 300 K they hold only for a perfect crystal, since a real one's defects can outnumber so few carriers. At 300 K the coefficient can be tens of μV/K off, since the sums count no state over 18 kT from the Fermi level.", "Each mass is that of one parabolic band with as many holes and the same conductivity or Seebeck coefficient. Those are of the holes alone, and count the undoped crystal's own among them.", "The values without an axis are for grains of all orientations side by side.", "While one sign of carrier conducts, the coefficient depends on how the relaxation time changes with energy, and not on its length. The second set of values has scattering in proportion to the density of states, which in doped crystals missed measurements by more, nearly always falling short, and sometimes had the wrong sign.", "The highest power factor is sought among the dopings of 10¹⁷ to 10²¹ per cm³ that give the coefficient the carriers' own sign, and leave the Fermi level within 0.5 eV of the gap.", "Doping only moves the Fermi level in the static crystal's bands, which is crude at 10²¹ per cm³. Phonon drag and polarons are left out, and whether the crystal can be so doped or so heated isn't calculated."], "caution": "Some of these results are doubtful; see the notes after them.", "values": {"net_doping_per_cm3": [1e+18, 1e+19, 1e+20, 1e+21], "seebeck_coefficient_microvolt_per_K": {"300 K": [617, 422, 246, 118], "600 K": [-116, 482, 347, 160], "900 K": [-229, -149, 292, 185]}, "seebeck_coefficient_with_scattering_by_density_of_states_microvolt_per_K": {"300 K": [494, 297, 112, 8], "600 K": [-320, 318, 242, 79], "900 K": [-294, -266, 142, 136]}, "seebeck_coefficient_by_axis_microvolt_per_K": {"a": {"300 K": [600, 405, 232, 119], "600 K": [95, 505, 344, 160], "900 K": [-75, 27, 338, 190]}, "c": {"300 K": [651, 454, 272, 118], "600 K": [-286, 448, 351, 159], "900 K": [-320, -267, 230, 177]}}, "conductivity_over_relaxation_time_1e18_per_ohm_m_s": {"300 K": [0.0092, 0.091, 0.8, 5.3], "600 K": [0.02, 0.049, 0.45, 3.7], "900 K": [0.24, 0.21, 0.35, 2.7]}, "conductivity_over_relaxation_time_by_axis_1e18_per_ohm_m_s": {"a": {"300 K": [0.0092, 0.09, 0.77, 4.6], "600 K": [0.014, 0.044, 0.41, 3.3], "900 K": [0.13, 0.13, 0.3, 2.5]}, "c": {"300 K": [0.0093, 0.092, 0.87, 6.6], "600 K": [0.034, 0.059, 0.52, 4.4], "900 K": [0.46, 0.38, 0.44, 3.2]}}, "undoped_seebeck_coefficient_microvolt_per_K": {"300 K": -412, "600 K": -317, "900 K": -236}, "undoped_seebeck_coefficient_with_scattering_by_density_of_states_microvolt_per_K": {"300 K": -628, "600 K": -413, "900 K": -296}, "undoped_seebeck_coefficient_by_axis_microvolt_per_K": {"a": {"300 K": -126, "600 K": -136, "900 K": -85}, "c": {"300 K": -670, "600 K": -436, "900 K": -324}}, "undoped_conductivity_over_relaxation_time_1e18_per_ohm_m_s": {"300 K": 3.1e-05, "600 K": 0.024, "900 K": 0.25}, "undoped_conductivity_over_relaxation_time_by_axis_1e18_per_ohm_m_s": {"a": {"300 K": 2.2e-05, "600 K": 0.014, "900 K": 0.14}, "c": {"300 K": 4.9e-05, "600 K": 0.043, "900 K": 0.47}}, "undoped_carriers_of_each_sign_per_cm3": {"300 K": 980000000000000.0, "600 K": 1.2e+18, "900 K": 1.7e+19}, "fermi_level_below_the_valence_band_top_eV": {"300 K": [-0.12, -0.06, 0.01, 0.09], "600 K": [-0.3, -0.21, -0.09, 0.05], "900 K": [-0.33, -0.31, -0.19, 0.0]}, "conductivity_mass_in_electron_masses": {"300 K": [3.1, 3.1, 3.5, 5.3], "600 K": [6.1, 6.2, 6.3, 7.7], "900 K": [9.0, 9.0, 9.1, 10]}, "seebeck_mass_in_electron_masses": {"300 K": [2.6, 2.7, 3.1, 4.4], "600 K": [3.4, 3.4, 3.4, 3.3], "900 K": [3.0, 3.0, 3.0, 2.8]}, "highest_power_factor_over_relaxation_time_1e10_W_per_m_K2_s": {"300 K": 7.8, "600 K": 9.6, "900 K": 9.3}, "doping_at_that_power_factor_per_cm3": {"300 K": 7e+20, "600 K": 7e+20, "900 K": 9e+20}, "seebeck_coefficient_at_that_power_factor_microvolt_per_K": {"300 K": 140, "600 K": 187, "900 K": 191}, "gap_of_these_bands_eV": 0.57}, "structure": {"cell": {"a": 7.67, "c": 6.949}, "sites": [["Nb", "3d", 0.132, 0.868, 0], ["Te", "1a", 0, 0, 0.2971], ["I", "1b", "1/3", "2/3", 0.7865], ["I", "3d", 0.5012, 0.4988, 0.2229], ["I", "3d", 0.8309, 0.1691, 0.7363]], "relaxed_in": "r²SCAN+rVV10", "starting_structure": "a calculated one from the Materials Project"}, "ground_state": {"method": "r²SCAN+rVV10", "program": "dft", "energy_above_hull_meV_per_atom": 0, "magnetic_order": "none"}, "notes_on_the_results": {"notes": ["The undoped crystal's own electrons and holes change the coefficient by 10 μV/K or more up to 10¹⁹ per cm³ at 600 K and up to 10²⁰ at 900 K, and the second set's often at heavier doping and lower temperature too. Those values, of which some even have their sign reversed, hang on the gap, and on giving electrons and holes the same relaxation time. r²SCAN usually makes a gap too narrow. HSE06 gives these bands a gap of 1.08 eV.", "The bands have a gap of 0.57 eV, against a gap of 0.63 eV without spin–orbit coupling.", "Within 0.3 eV of their top, the valence bands have maxima at Γ (one valley) and at Γ (one valley, 0.09 eV lower).", "The remaining notes are on the crystal's structure and ground state.", "At its size, the gap in r²SCAN+rVV10 is typically 20 to 40% too narrow, by our tests, and can be under half the real one."]}, "run_times": {"this_property": ["r²SCAN single point, 2 runs (11 atoms): 13 s (36 k-points) and 23 s (150 k-points) on 4 vCPUs (AMD EPYC).", "r²SCAN single point with band energies (11 atoms, 80 k-points, bands at 51 k-points): 15 s on 16 vCPUs (AMD EPYC).", "r²SCAN single point with band energies (11 atoms, 80 k-points, bands at 10 k-points): 17 s on 4 vCPUs (AMD EPYC).", "r²SCAN+SOC single point with band energies, 2 runs (11 atoms, 80 k-points): 31 s (bands at 24 k-points) and 81 s (bands at 38 k-points) on 16 vCPUs (Intel Xeon).", "BoltzTraP2, band interpolation and Boltzmann transport (11 atoms, 16 bands, 38 irreducible k-points): 3 s on 4 vCPUs (AMD EPYC).", "BoltzTraP2, band interpolation and search for valleys (11 atoms, 16 bands, 38 irreducible k-points): 2 s on 4 vCPUs (AMD EPYC).", "Together these used 38 vCPU-minutes."]}}